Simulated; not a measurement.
{"formula": "SrAu2Ga5", "space_group": "C2/m", "property": "optical response and colour of a metal", "method": {"name": "r²SCAN", "program": "dft", "known_error": "In our tests on 21 metals, its reflectance near 633 nm missed the measured one by 4 percentage points in the median, but by 19 to 28 in copper, TiN and AuAl₂, and in an earlier test by 38 in VN."}, "notes": ["The spectrum is that of independent particles, without local fields or spin–orbit coupling. The free electrons' damping isn't calculated, but taken as 0.1 eV. The transitions between bands are smeared by 0.1 eV, and their lifetimes, which would smooth peaks and dips, are left out.", "A reflectance is a flat surface's at normal incidence, and the colour is that of its mirror reflection in daylight. They and ε are means over polarisations. The film is free-standing and has that mean ε, and the sunlight is AM1.5G. The sphere is far smaller than the wavelength, and a value for a range is a mean over photon energy.", "r²SCAN puts the filled d bands of Au too high, so any transitions from them begin too low, in a true metal by some tenths of an eV.", "The lowest plasmon is taken as the first energy at which ε₁ rises through zero with an ε₂ under 2, or under 5 if that zero is sharp. The strongest peak of energy loss can lie far higher. Over 8 eV ε₁ often grazes zero, so the plasmon can be many eV wide, and another zero could have counted. Its energy hasn't been tested against measurement."], "values": {"unscreened_plasma_energy_of_free_electrons_eV": 4.97, "least_unscreened_plasma_energy_over_polarisations_eV": 4.6, "polarisation_of_plasmon_and_onset": "in the direction in which the crystal conducts best", "lowest_plasmon_eV": 13.06, "interband_onset_eV": null, "reflectance_percent": {"450 nm": 67, "550 nm": 68, "633 nm": 67, "650 nm": 67}, "permittivity_at_633_nm": {"ε1": -10, "ε2": 30}, "interband_ε2": {"0.5 eV": 66, "0.75 eV": 50, "1 eV": 41, "1.25 eV": 42, "1.5 eV": 40, "2 eV": 29, "3 eV": 14, "5 eV": 4.1}, "plasmonic_quality_−ε1/ε2_at_633_nm": 0.34, "colour_CIELAB": {"L*": 86, "a*": -1, "b*": 0, "C*": 1}, "sunlight_absorbed_by_an_opaque_piece_percent": 32, "daylight_through_a_10_nm_film_percent": 15, "width_of_hyperbolic_range_eV": 0.0, "absorption_of_a_small_sphere_in_water_um2_per_um3": {"400 to 700 nm": 11, "700 to 1350 nm": 3.5}, "mean_interband_ε2_from_800_to_2500_nm": 46}, "structure": {"cell": {"a": 10.793, "b": 7.336, "c": 4.314, "beta": 109.94}, "sites": [["Sr", "2a", 0, 0, 0], ["Au", "4i", 0.2491, 0, 0.7002], ["Ga", "2b", 0, 0.5, 0], ["Ga", "8j", 0.1375, 0.3131, 0.6626]], "relaxed_in": "r²SCAN", "starting_structure": "a calculated one from the Alexandria database"}, "ground_state": {"method": "r²SCAN", "program": "dft", "energy_above_hull_meV_per_atom": 68, "magnetic_order": "none"}, "notes_on_the_results": {"notes": ["The free electrons' plasma energy is 4.97 eV (5.4 at 32° from a, 4.8 at 52° from c and 4.6 along b). The plasmon is given for light polarised in the direction in which the crystal conducts best. With the transitions between bands, the lowest plasmon lies at 13.06 eV, where that polarisation's ε₁ rises through zero and ε₂, with the free electrons' part, is 0.60.", "For light polarised in the direction in which the crystal conducts best, the ε₂ of the transitions between bands is already over 1 at 0.3 eV, the lowest energy that is looked at, so no onset is given. A clear window, in which it stays under 1 just above the plasmon, is looked for only where the plasmon lies under 5 eV.", "At 633 nm, depending on the polarisation, the reflectance runs from 63 to 71%, a contrast of 9 points by the unrounded values.", "The absorption of a small sphere of it in water has no strong, clear peak between 0.5 and 5 eV, but rises to 114 μm² per μm³ by 5 eV. The sphere's plasmon needs ε₁ near −3.5 and a small ε₂.", "From 1.05 eV to 1.72 eV, ε₁ is negative for one polarisation and positive for another. But to count as hyperbolic it has to be larger in size than ε₂ in both, and no such range is 0.05 eV wide. Within that stretch it comes nearest at 1.32 eV, where ε is −7.5 + 45i at 30° from c and 5.0 + 36i along b."]}, "run_times": {"this_property": ["r²SCAN single point with independent-particle optics (8 atoms, 360 k-points, 110 bands, k·p interpolation between the k-points): 3.2 min on 4 vCPUs (Intel Xeon)."]}}